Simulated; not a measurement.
{"formula": "CuTa2O6", "space_group": "P4_2/mnm", "property": "core-level shift in X-ray photoemission", "of": {"line": "O 1s", "reference": "IrO₂, in space group 136"}, "method": {"name": "r²SCAN without spin–orbit coupling, with a core electron taken out of one atom in a supercell of 72 atoms, and the valence electrons relaxed (ΔSCF). Our own script subtracts the reference crystal's result", "program": "VASP 6.6.1, with our DFT code and pydefect 0.10.1 for a charged supercell's images", "known_error": "Our only tests on magnets were ten lines of Fe, Co, Ni, NiO, Co₃Sn₂S₂, CuBi₂O₄ and VN (to which r²SCAN gives moments), of which divalent Cu's lay 1.5 eV below the measured one, and the others from 0.7 below to 0.4 above, while in ionic oxides without moments most lines were about 1 eV too high."}, "notes": ["The spins were started in the crystal's antiferromagnetic order. The reference, IrO₂, is calculated with no moments allowed, so any shift includes what the moments themselves do.", "The hole leaves the supercell charged. The screening part includes a correction of +0.35 eV for its periodic images, with the electrons' permittivity of 6.2 to 6.4 that our DFT code gives in PBEsol+U.", "Counted from the valence band's top, as the known error's measurements of such crystals are too, a shift tells as much of that top as of the atom's charge. Counted from the Fermi level, as most spectra are, the line would lie higher by up to that top's real distance from the conduction band. The top is r²SCAN's, whose error differs between kinds of state, so a small shift between two crystals with unlike tops may be the functional's.", "The sites of O are numbered as the structure lists them, and a value without a site is the mean over its atoms.", "A positive shift is a higher binding energy than the reference's. The initial-state part is from the level's depth in the ground state, and the screening part is positive where the hole is screened less well than in the reference. Satellites, vibrations and surfaces are left out.", "The level's depth is from the crystal's own cell, and the screening part from two runs of the supercell with the same settings, with the hole and without. There the hole's atom is a species of its own, and the others may have softer PAW files.", "The reference was calculated at its measured structure.", "The remaining notes are on the crystal's structure and ground state.", "A real form can lie above another if it is made at high pressure or temperature. DFT can also misrank two forms, as r²SCAN puts rutile above anatase, and hcp Co above bcc.", "r²SCAN can choose the wrong magnetic order, or give one to a crystal that really has none."], "caution": "The crystal's structure or ground state is in some doubt; see the notes after the results.", "structure": {"cell": {"a": 4.696, "c": 9.267}, "sites": [["Cu", "2a", 0, 0, 0], ["Ta", "4e", 0, 0, 0.3316], ["O", "4f", 0.3054, 0.3054, 0], ["O", "8j", 0.2952, 0.2952, 0.3212]], "relaxed_in": "r²SCAN", "starting_structure": "a calculated one from the Materials Project"}, "values": {"binding_energy_from_the_valence_band_top_eV": 528.9, "binding_energy_shift_eV": -1.1, "initial_state_part_eV": -2.27, "screening_part_eV": 1.16, "binding_energy_from_the_valence_band_top_by_site_eV": {"O1": 529.0, "O2": 528.84}, "binding_energy_shift_by_site_eV": {"O1": -1.0, "O2": -1.16}, "initial_state_part_by_site_eV": {"O1": -2.05, "O2": -2.37}, "screening_part_by_site_eV": {"O1": 1.05, "O2": 1.21}, "counted_from": "the valence band's top", "reference_counted_from": "the Fermi level"}, "ground_state": {"method": "r²SCAN", "program": "our DFT code", "energy_above_hull_meV_per_atom": 43, "magnetic_order": "antiferromagnetic"}, "notes_on_the_results": {"notes": ["The remaining notes are on the crystal's structure and ground state.", "Another structure of this formula, one from OQMD in space group Pmmm, lies 41 meV per atom below the crystal.", "Without a U, the gap in r²SCAN of a compound with moments on an open d shell can be several times too narrow."]}, "run_times": {"this_property": ["Our DFT code, PBEsol+U DFPT permittivity and Born charges with their ground state (36 atoms, 90 k-points, further k-points of its own for the field's response, spin-polarised): 3.1 min on 16 vCPUs (AMD EPYC).", "pydefect, image-charge correction: 2 s on 4 vCPUs (AMD EPYC).", "Its runs, timed or not, include those on its reference."]}}